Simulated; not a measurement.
{"formula": "Cs2GeI2Cl4", "space_group": "I4/mmm", "property": "electric field gradients and quadrupole couplings", "method": {"name": "r²SCAN+rVV10", "program": "dft", "known_error": "In our tests on 74 crystals, 83 quadrupole couplings of various elements lay typically 10% from the measured ones, and within 25% four times in five, though small ones can be far off."}, "notes": ["The gradients are for atoms at rest. Vzz is the tensor's principal value of largest size. A coupling is the size of eQVzz/h, for the isotope's tabulated quadrupole moment Q (Stone, IAEA, INDC(NDS)-0833, 2021).", "Spin–orbit coupling is left out, which can move the gradients at and beside I. In our tests it moved some heavy elements' by next to nothing, and Bi's in Bi₂Se₃ by over half.", "The remaining notes are on the crystal's structure and ground state.", "With spin–orbit coupling a gap in r²SCAN+rVV10 is usually too narrow, so it needn't be nearer the real one than the gap without."], "caution": "The crystal's structure or ground state is in some doubt; see the notes after the results.", "structure": {"cell": {"a": 7.885, "c": 9.511}, "sites": [["Cs", "4d", 0, 0.5, 0.25], ["Ge", "2a", 0, 0, 0], ["I", "4e", 0, 0, 0.2853], ["Cl", "8h", 0.2094, 0.2094, 0]], "relaxed_in": "r²SCAN+rVV10", "starting_structure": "a calculated one, made by putting other elements into a structure from the Materials Project or the Crystallography Open Database and relaxing it with the learned potential PET-OMat"}, "values": {"sites": {"Cs": {"Vzz_1e21_V_per_m2": 3.13, "asymmetry": 0.0, "isotope": "133Cs", "quadrupole_coupling_size_MHz": 0.259, "highest_NQR_line_MHz": 0.056}, "Ge": {"Vzz_1e21_V_per_m2": -1.75, "asymmetry": 0.0, "isotope": "73Ge", "quadrupole_coupling_size_MHz": 8.29, "highest_NQR_line_MHz": 1.38}, "I": {"Vzz_1e21_V_per_m2": 67.1, "asymmetry": 0.0, "isotope": "127I", "quadrupole_coupling_size_MHz": 1117, "highest_NQR_line_MHz": 335}, "Cl": {"Vzz_1e21_V_per_m2": 19.2, "asymmetry": 0.08, "Vzz_axis": "at right angles to c (towards a neighbouring Ge)", "isotope": "35Cl", "quadrupole_coupling_size_MHz": 37.9, "highest_NQR_line_MHz": 18.9}}}, "ground_state": {"method": "r²SCAN+rVV10", "program": "dft", "energy_above_hull_meV_per_atom": 29, "magnetic_order": "none"}, "notes_on_the_results": {"notes": ["Among the atoms of Cl, Vzz lies along 2 different directions.", "By Löwdin's projections, Cl's p orbital along the axis of Vzz holds 1.57 electrons, and the two across it 1.89 each on average. These counts move charge from anions to cations, so they compare only between sites with like neighbours, and to about 0.03 electron. In our tests such counts followed large changes of a gradient, but not always those of about 10%.", "The remaining notes are on the crystal's structure and ground state.", "At its size, the gap in r²SCAN+rVV10 is typically 20 to 40% too narrow, by our tests, and can be under half the real one."]}, "run_times": {"this_property": ["r²SCAN+rVV10 single point with electric field gradients (9 atoms, 5×5×5 k-mesh): 16 s on 4 vCPUs (Intel Xeon).", "r²SCAN+rVV10 single point (9 atoms, 5×5×5 k-mesh): 32 s on 4 vCPUs (Intel Xeon).", "Together these used 3.2 vCPU-minutes."]}}